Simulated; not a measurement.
{"material": "amorphous Si₆₆Al₃₄ oxide", "family": "silicate glasses and oxynitrides", "design": {"base": "Si", "second": "Al", "second_percent": 34, "third": null, "third_percent": 0, "fourth": null, "fourth_percent": 0, "nitrogen": 0}, "nominal_atomic_percent": {"Al": 12.01, "O": 64.66, "Si": 23.32}, "method": "One cell of this glass, which learned potentials quenched from the melt and DFT then relaxed. One cell's values scatter about the glass's. Springs kept the hot anions from pairing. So fast a quench leaves more disorder than a real glass has, and the composition may really crystallise or unmix. VASP then calculated the cells in r²SCAN+rVV10 at one k-point, without spin. A learned potential proposes how the ions follow a strain or a field, and directions in which it slides are pinned. That can leave one cell's modulus a fifth too high. The moduli are Voigt's averages, an upper bound. Neighbours are counted within 1.32 times the cation's usual distance to its three nearest anions, and their means are over the cations. The mean bond length averages each kind of bond's median. The formation energy is from the elements' crystals and molecules, with no correction. The electrons' responses are plain r²SCAN's. The spectrum is of independent electrons on a finer mesh, with the empty bands raised by HSE06's shift. Tauc's line is fitted where α is 30,000 to 200,000 per cm, and no gap is given where it ends well below the cells' lowest transitions. The index is at 633 nm, from ε∞ in a finite field, with that spectrum's dispersion.", "check_against_measurements": {"summary": "Against measurements on dense films and bulk glasses of oxides and oxynitrides, this method's mean error, and its root-mean-square error in a change, were: density 1% low and 5% (45 cases); Young's modulus 18% low and 21% (29 cases); index 1% high and 3% (34 cases); dielectric constant κ 3% low and 37% (76 cases); Tauc gap 13% low and 23% (31 cases, and 1 with no value). Over amorphous materials of all sorts, they were 1% high and 2% for 50 bond lengths, and 1% high and 13% for 53 coordination numbers. No formation energy or thermal conductivity was compared.", "properties": {"density": {"bar": "met", "least_change_taken_as_resolved": "12%"}, "Young's modulus": {"bar": "missed, with an error in a change of 21% (23% among films), against a bar of 11% and 64% for predicting no change", "least_change_taken_as_resolved": "26%"}, "refractive index": {"bar": "missed, with an error in a change of 4.1% among films, against a bar of 3.5% and 19% for predicting no change", "least_change_taken_as_resolved": "7%"}, "dielectric constant κ": {"bar": "missed, with an error in a change of 37% (45% among films), against a bar of 15% and 90% for predicting no change", "least_change_taken_as_resolved": "45%"}, "Tauc gap": {"bar": "missed, with an error in a change of 23%, against a bar of 9% and 39% for predicting no change", "least_change_taken_as_resolved": "26%"}, "mean bond length": {"bar": "missed, with an error in a change of 2.7% among films, against a bar of 2% and 22% for predicting no change", "least_change_taken_as_resolved": "4%"}, "mean coordination number": {"bar": "missed, with an error in a change of 13% (15% among films), against a bar of 10% and 69% for predicting no change", "least_change_taken_as_resolved": "17%"}}}, "atoms_in_the_cell": {"Al": 12, "O": 66, "Si": 24}, "density_g_per_cm3": 2.215, "youngs_modulus_gpa": 76.138, "mean_coordination": 4.028, "mean_bond_length_angstrom": 1.664, "formation_energy_ev_per_atom": -2.991, "static_dielectric_constant": 4.227, "refractive_index": 1.474, "tauc_gap_ev": 6.427, "bulk_modulus_gpa": 45.573, "shear_modulus_gpa": 31.165, "electronic_dielectric_constant": 2.149, "hse06_gap_between_levels_at_gamma_ev": 5.635, "failures": [], "structure_from_the_learned_potential": {"cubic_cell_side_angstrom": 11.546, "positions_angstrom": {"Al": [[3.101, 6.238, 2.654], [6.592, 2.336, 2.607], [10.287, 4.712, 1.564], [8.779, 1.753, 4.849], [5.789, 5.51, 2.307], [8.766, 9.532, 2.992], [2.653, 3.952, 4.686], [7.136, 2.661, 10.845], [4.885, 11.016, 6.474], [2.243, 9.112, 5.544], [1.24, 3.871, 2.007], [9.13, 8.348, 6.414]], "O": [[3.493, 7.897, 11.412], [8.653, 2.145, 10.167], [10.332, 9.961, 2.445], [7.176, 4.377, 10.702], [2.536, 9.923, 1.367], [9.987, 0.821, 1.484], [4.902, 0.59, 7.792], [8.73, 0.193, 5.509], [2.215, 9.82, 3.989], [3.303, 7.064, 7.816], [10.151, 9.024, 10.261], [7.074, 6.301, 3.217], [11.249, 3.732, 2.979], [7.75, 7.902, 7.309], [8.037, 4.964, 6.947], [7.572, 10.735, 3.395], [10.456, 4.773, 7.784], [3.406, 5.178, 5.841], [8.712, 9.201, 4.931], [0.333, 5.019, 0.824], [0.909, 9.439, 6.581], [3.82, 9.405, 6.605], [5.91, 4.671, 5.51], [1.028, 3.897, 5.22], [8.158, 8.379, 1.909], [0.809, 0.046, 2.477], [3.491, 2.568, 4.342], [2.307, 4.729, 3.086], [5.474, 8.407, 8.483], [9.97, 4.625, 5.131], [9.39, 6.08, 1.866], [5.679, 1.301, 3.582], [5.812, 1.964, 9.972], [3.929, 0.159, 5.255], [6.423, 10.392, 5.929], [7.358, 6.928, 9.762], [9.525, 3.348, 0.942], [8.444, 2.166, 3.134], [9.574, 11.42, 9.315], [4.523, 6.108, 3.723], [6.855, 6.329, 0.8], [4.229, 5.872, 1.319], [2.51, 5.5, 10.865], [1.0, 8.484, 11.282], [7.408, 0.863, 8.184], [7.734, 9.486, 9.313], [0.605, 10.153, 9.141], [5.917, 3.838, 2.276], [6.094, 3.087, 7.619], [9.98, 6.878, 6.291], [10.017, 9.537, 7.651], [1.406, 5.363, 7.536], [9.678, 1.974, 7.726], [7.673, 2.804, 5.537], [7.38, 1.89, 0.972], [5.08, 5.979, 10.406], [0.586, 2.776, 7.527], [11.491, 10.822, 0.122], [0.588, 4.148, 9.76], [1.848, 3.185, 0.527], [10.625, 2.165, 5.292], [3.32, 0.443, 2.772], [2.106, 7.32, 5.52], [11.542, 0.234, 7.06], [2.057, 7.416, 2.009], [5.186, 7.197, 6.08]], "Si": [[2.235, 10.807, 2.719], [1.344, 4.424, 11.147], [7.063, 8.124, 8.711], [8.939, 2.004, 1.542], [8.792, 1.244, 8.888], [0.082, 9.627, 10.615], [11.037, 1.738, 6.945], [9.273, 9.859, 9.196], [4.144, 1.123, 4.01], [9.557, 5.366, 6.559], [2.253, 8.457, 0.783], [6.672, 5.854, 10.756], [11.035, 11.142, 1.65], [7.978, 6.821, 1.997], [0.379, 4.273, 8.156], [7.698, 10.605, 4.999], [5.96, 1.614, 8.411], [3.83, 6.32, 11.322], [2.405, 6.289, 6.71], [4.483, 8.056, 7.281], [4.899, 5.848, 5.284], [0.063, 10.253, 7.609], [11.136, 3.664, 4.639], [6.943, 3.838, 6.47]]}}, "structure_relaxed_by_dft": {"cubic_cell_side_angstrom": 11.547, "positions_angstrom": {"Al": [[3.094, 6.24, 2.659], [6.603, 2.338, 2.607], [10.293, 4.708, 1.574], [8.782, 1.748, 4.85], [5.776, 5.509, 2.31], [8.774, 9.524, 3.01], [2.65, 3.965, 4.69], [7.137, 2.666, 10.852], [4.87, 11.013, 6.471], [2.242, 9.113, 5.538], [1.243, 3.863, 2.01], [9.146, 8.355, 6.413]], "O": [[3.509, 7.905, 11.417], [8.647, 2.14, 10.169], [10.334, 9.956, 2.448], [7.188, 4.38, 10.7], [2.521, 9.928, 1.364], [9.984, 0.811, 1.476], [4.897, 0.58, 7.797], [8.723, 0.193, 5.523], [2.217, 9.833, 3.99], [3.302, 7.073, 7.822], [10.156, 9.019, 10.256], [7.06, 6.292, 3.226], [11.248, 3.729, 2.982], [7.762, 7.917, 7.308], [8.034, 4.969, 6.948], [7.584, 10.742, 3.396], [10.452, 4.77, 7.791], [3.405, 5.181, 5.85], [8.717, 9.204, 4.93], [0.331, 5.005, 0.826], [0.912, 9.433, 6.579], [3.818, 9.411, 6.594], [5.903, 4.668, 5.515], [1.029, 3.893, 5.226], [8.146, 8.374, 1.935], [0.805, 0.053, 2.481], [3.48, 2.58, 4.318], [2.291, 4.742, 3.094], [5.48, 8.413, 8.476], [9.973, 4.63, 5.137], [9.385, 6.07, 1.885], [5.683, 1.311, 3.585], [5.812, 1.977, 9.97], [3.93, 0.185, 5.259], [6.408, 10.393, 5.917], [7.358, 6.931, 9.76], [9.534, 3.343, 0.948], [8.446, 2.156, 3.134], [9.575, 11.422, 9.311], [4.517, 6.098, 3.726], [6.856, 6.329, 0.804], [4.229, 5.873, 1.328], [2.511, 5.509, 10.872], [1.01, 8.478, 11.269], [7.404, 0.858, 8.186], [7.738, 9.491, 9.319], [0.603, 10.157, 9.138], [5.935, 3.838, 2.263], [6.099, 3.079, 7.609], [9.988, 6.881, 6.297], [10.02, 9.537, 7.648], [1.4, 5.365, 7.532], [9.673, 1.974, 7.721], [7.685, 2.813, 5.526], [7.382, 1.891, 0.972], [5.084, 5.972, 10.415], [0.586, 2.774, 7.527], [11.492, 10.814, 0.122], [0.595, 4.147, 9.762], [1.876, 3.191, 0.536], [10.62, 2.164, 5.291], [3.325, 0.445, 2.766], [2.115, 7.323, 5.516], [11.535, 0.231, 7.05], [2.057, 7.415, 2.0], [5.184, 7.199, 6.082]], "Si": [[2.233, 10.812, 2.714], [1.354, 4.421, 11.147], [7.068, 8.131, 8.71], [8.945, 1.998, 1.539], [8.793, 1.243, 8.883], [0.09, 9.622, 10.61], [11.037, 1.739, 6.944], [9.28, 9.859, 9.192], [4.141, 1.135, 4.001], [9.558, 5.369, 6.566], [2.257, 8.46, 0.776], [6.677, 5.857, 10.761], [11.038, 11.137, 1.65], [7.972, 6.814, 2.011], [0.379, 4.272, 8.16], [7.695, 10.607, 5.002], [5.957, 1.612, 8.41], [3.832, 6.324, 11.329], [2.402, 6.293, 6.714], [4.48, 8.064, 7.28], [4.898, 5.847, 5.288], [0.068, 10.255, 7.604], [11.136, 3.666, 4.643], [6.948, 3.839, 6.462]]}}, "run_times": ["melt and quench on the learned potential PET-MAD-S 1.6, 6 runs (99 to 102 atoms): 3,842 to 4,333 s each on 4 vCPUs (AMD EPYC, Intel Xeon).", "r²SCAN+rVV10 relaxation in VASP, 6 runs (99 to 102 atoms): 175 to 383 s each on 16 vCPUs (AMD EPYC, Intel Xeon).", "r²SCAN response to a field in VASP, 4 runs (99 to 102 atoms): 692 to 1,531 s each on 16 vCPUs (AMD EPYC, Intel Xeon).", "r²SCAN+rVV10 force constants in VASP, 4 runs (99 to 102 atoms): 385 to 464 s each on 16 vCPUs (AMD EPYC, Intel Xeon).", "r²SCAN+rVV10 elastic constants in VASP, 6 runs (99 to 102 atoms): 600 to 1,109 s each on 16 vCPUs (AMD EPYC, Intel Xeon).", "HSE06 levels in VASP, 4 runs (99 to 102 atoms): 95 to 164 s each on 16 vCPUs (AMD EPYC, Intel Xeon).", "r²SCAN optical spectrum in VASP, 4 runs (99 to 102 atoms): 328 to 402 s each on 16 vCPUs (AMD EPYC, Intel Xeon).", "r²SCAN response to a field in VASP (again, by damped steps, as the Born charges had missed their sum rule), 2 runs (99 to 102 atoms): 1,189 to 1,891 s each on 16 vCPUs (AMD EPYC, Intel Xeon)."]}